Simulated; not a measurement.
{"formula": "Gd3AlO6", "space_group": "Cmc2_1", "property": "infrared spectrum", "method": {"name": "r²SCAN, from the harmonic vibrations at Γ and the Born charges, with those charges from Berry phases, and with the electronic permittivity in HSE06", "program": "dft", "known_error": "In our tests of r²SCAN on 200 measured infrared and Raman lines of 41 crystals, half of the frequencies were within 1.6% and nine in ten within 7%, soft ones worst, but no intensity was compared with a measurement; none of those tests was on a magnet."}, "notes": ["By symmetry, the optical modes are 13A2, seen in Raman spectra alone; and 16A1 + 12B1 + 16B2, seen in both Raman and infrared spectra.", "The lines are at their harmonic, transverse frequencies. Stability away from Γ wasn't calculated. Intensities are areas, averaged over directions and for a mole of the formula as it's written. A relative one has the largest as 100, and is null where symmetry forbids the line. Brackets give the direction of the field that is absorbed. Only the main shares of the kinetic energy are given. A line with no motion named may still stretch bonds.", "The remaining notes are on the crystal's structure and ground state.", "The gap in r²SCAN is typically 20 to 30% too narrow, by our tests.", "r²SCAN can choose the wrong magnetic order, or give one to a crystal that really has none."], "caution": "Some of these results are doubtful; see the notes after them.", "values": {"infrared_active_lines": 44, "strongest_line_cm-1": 225, "its_intensity_km_per_mol": 854, "total_intensity_km_per_mol": 7767, "highest_polar_longitudinal_frequency_cm-1": 790, "lines": [{"frequency_cm-1": 73, "symmetry": "A2", "relative_intensity": null, "raman_active": true, "kinetic_energy": "Gd 91%"}, {"frequency_cm-1": 98, "symmetry": "B1 (∥ a)", "relative_intensity": 0, "raman_active": true, "kinetic_energy": "Gd 97%"}, {"frequency_cm-1": 107, "symmetry": "B1 (∥ a)", "relative_intensity": 0, "raman_active": true, "kinetic_energy": "Gd 95%"}, {"frequency_cm-1": 110, "symmetry": "A1 (∥ c)", "relative_intensity": 0, "raman_active": true, "kinetic_energy": "Gd 93%"}, {"frequency_cm-1": 111, "symmetry": "B2 (∥ b)", "relative_intensity": 2, "raman_active": true, "kinetic_energy": "Gd 97%"}, {"frequency_cm-1": 115, "symmetry": "A2", "relative_intensity": null, "raman_active": true, "kinetic_energy": "Gd 97%"}, {"frequency_cm-1": 127, "symmetry": "A1 (∥ c)", "relative_intensity": 0, "raman_active": true, "kinetic_energy": "Gd 98%"}, {"frequency_cm-1": 132, "symmetry": "B2 (∥ b)", "relative_intensity": 0, "raman_active": true, "kinetic_energy": "Gd 98%"}, {"frequency_cm-1": 133, "symmetry": "A2", "relative_intensity": null, "raman_active": true, "kinetic_energy": "Gd 90%"}, {"frequency_cm-1": 144, "symmetry": "A1 (∥ c)", "relative_intensity": 0, "raman_active": true, "kinetic_energy": "Gd 88%"}, {"frequency_cm-1": 147, "symmetry": "A2", "relative_intensity": null, "raman_active": true, "kinetic_energy": "Gd 94%"}, {"frequency_cm-1": 175, "symmetry": "A1 (∥ c)", "relative_intensity": 36, "raman_active": true, "kinetic_energy": "O 81%", "motion": "stretches Gd–O"}, {"frequency_cm-1": 176, "symmetry": "B2 (∥ b)", "relative_intensity": 2, "raman_active": true, "kinetic_energy": "Gd 83%"}, {"frequency_cm-1": 177, "symmetry": "B1 (∥ a)", "relative_intensity": 39, "raman_active": true, "kinetic_energy": "Gd 53%, O 34%"}, {"frequency_cm-1": 184, "symmetry": "B2 (∥ b)", "relative_intensity": 2, "raman_active": true, "kinetic_energy": "Gd 93%"}, {"frequency_cm-1": 204, "symmetry": "A2", "relative_intensity": null, "raman_active": true, "kinetic_energy": "O 69%, Al 16%", "motion": "stretches Gd–O"}, {"frequency_cm-1": 215, "symmetry": "A1 (∥ c)", "relative_intensity": 2, "raman_active": true, "kinetic_energy": "Gd 83%"}, {"frequency_cm-1": 225, "symmetry": "B2 (∥ b)", "relative_intensity": 100, "raman_active": true, "kinetic_energy": "O 52%, Gd 24%, Al 24%", "motion": "shifts AlO₄ groups"}, {"frequency_cm-1": 225, "symmetry": "B1 (∥ a)", "relative_intensity": 51, "raman_active": true, "kinetic_energy": "O 58%, Gd 34%", "motion": "stretches Gd–O"}, {"frequency_cm-1": 236, "symmetry": "B1 (∥ a)", "relative_intensity": 7, "raman_active": true, "kinetic_energy": "O 67%, Gd 30%"}, {"frequency_cm-1": 242, "symmetry": "A2", "relative_intensity": null, "raman_active": true, "kinetic_energy": "O 85%", "motion": "turns AlO₄ groups"}, {"frequency_cm-1": 244, "symmetry": "A1 (∥ c)", "relative_intensity": 3, "raman_active": true, "kinetic_energy": "O 60%, Gd 21%, Al 19%"}, {"frequency_cm-1": 271, "symmetry": "A1 (∥ c)", "relative_intensity": 31, "raman_active": true, "kinetic_energy": "O 72%, Al 15%", "motion": "stretches Gd–O"}, {"frequency_cm-1": 278, "symmetry": "B2 (∥ b)", "relative_intensity": 1, "raman_active": true, "kinetic_energy": "O 61%, Al 24%, Gd 15%", "motion": "shifts AlO₄ groups"}, {"frequency_cm-1": 290, "symmetry": "A2", "relative_intensity": null, "raman_active": true, "kinetic_energy": "O 87%", "motion": "turns AlO₄ groups"}, {"frequency_cm-1": 311, "symmetry": "A1 (∥ c)", "relative_intensity": 57, "raman_active": true, "kinetic_energy": "O 87%", "motion": "stretches Gd–O"}, {"frequency_cm-1": 316, "symmetry": "B1 (∥ a)", "relative_intensity": 9, "raman_active": true, "kinetic_energy": "O 97%", "motion": "stretches Gd–O"}, {"frequency_cm-1": 322, "symmetry": "B2 (∥ b)", "relative_intensity": 2, "raman_active": true, "kinetic_energy": "O 97%", "motion": "turns AlO₄ groups"}, {"frequency_cm-1": 338, "symmetry": "B1 (∥ a)", "relative_intensity": 1, "raman_active": true, "kinetic_energy": "O 98%", "motion": "stretches Gd–O"}, {"frequency_cm-1": 341, "symmetry": "B1 (∥ a)", "relative_intensity": 28, "raman_active": true, "kinetic_energy": "O 97%", "motion": "stretches Gd–O"}, {"frequency_cm-1": 346, "symmetry": "B2 (∥ b)", "relative_intensity": 25, "raman_active": true, "kinetic_energy": "O 95%", "motion": "bends AlO₄ groups"}, {"frequency_cm-1": 348, "symmetry": "A1 (∥ c)", "relative_intensity": 19, "raman_active": true, "kinetic_energy": "O 98%", "motion": "stretches Gd–O"}, {"frequency_cm-1": 349, "symmetry": "A2", "relative_intensity": null, "raman_active": true, "kinetic_energy": "O 97%", "motion": "bends AlO₄ groups"}, {"frequency_cm-1": 358, "symmetry": "A2", "relative_intensity": null, "raman_active": true, "kinetic_energy": "O 99%", "motion": "stretches Gd–O"}, {"frequency_cm-1": 383, "symmetry": "A1 (∥ c)", "relative_intensity": 60, "raman_active": true, "kinetic_energy": "O 88%", "motion": "stretches Gd–O"}, {"frequency_cm-1": 389, "symmetry": "B2 (∥ b)", "relative_intensity": 83, "raman_active": true, "kinetic_energy": "O 75%, Al 24%", "motion": "bends AlO₄ groups"}, {"frequency_cm-1": 389, "symmetry": "B1 (∥ a)", "relative_intensity": 88, "raman_active": true, "kinetic_energy": "O 78%, Al 20%", "motion": "bends AlO₄ groups"}, {"frequency_cm-1": 398, "symmetry": "A2", "relative_intensity": null, "raman_active": true, "kinetic_energy": "O 90%", "motion": "stretches Gd–O"}, {"frequency_cm-1": 409, "symmetry": "A1 (∥ c)", "relative_intensity": 2, "raman_active": true, "kinetic_energy": "O 90%", "motion": "bends AlO₄ groups"}, {"frequency_cm-1": 410, "symmetry": "B1 (∥ a)", "relative_intensity": 10, "raman_active": true, "kinetic_energy": "O 98%", "motion": "stretches Gd–O"}, {"frequency_cm-1": 427, "symmetry": "B2 (∥ b)", "relative_intensity": 2, "raman_active": true, "kinetic_energy": "O 98%", "motion": "stretches Gd–O"}, {"frequency_cm-1": 445, "symmetry": "A2", "relative_intensity": null, "raman_active": true, "kinetic_energy": "O 90%", "motion": "bends AlO₄ groups"}, {"frequency_cm-1": 471, "symmetry": "A1 (∥ c)", "relative_intensity": 28, "raman_active": true, "kinetic_energy": "O 74%, Al 26%", "motion": "bends AlO₄ groups"}, {"frequency_cm-1": 484, "symmetry": "B2 (∥ b)", "relative_intensity": 3, "raman_active": true, "kinetic_energy": "O 82%, Al 16%", "motion": "bends AlO₄ groups"}, {"frequency_cm-1": 527, "symmetry": "B1 (∥ a)", "relative_intensity": 0, "raman_active": true, "kinetic_energy": "O 83%", "motion": "bends AlO₄ groups"}, {"frequency_cm-1": 532, "symmetry": "B2 (∥ b)", "relative_intensity": 0, "raman_active": true, "kinetic_energy": "O 95%", "motion": "stretches Gd–O"}, {"frequency_cm-1": 560, "symmetry": "A1 (∥ c)", "relative_intensity": 2, "raman_active": true, "kinetic_energy": "O 98%", "motion": "stretches Gd–O"}, {"frequency_cm-1": 570, "symmetry": "A2", "relative_intensity": null, "raman_active": true, "kinetic_energy": "O 98%", "motion": "stretches Gd–O"}, {"frequency_cm-1": 605, "symmetry": "B2 (∥ b)", "relative_intensity": 0, "raman_active": true, "kinetic_energy": "O 92%", "motion": "stretches Gd–O"}, {"frequency_cm-1": 664, "symmetry": "A1 (∥ c)", "relative_intensity": 16, "raman_active": true, "kinetic_energy": "O 94%", "motion": "stretches Al–O"}, {"frequency_cm-1": 666, "symmetry": "B2 (∥ b)", "relative_intensity": 26, "raman_active": true, "kinetic_energy": "O 79%, Al 21%", "motion": "stretches Al–O"}, {"frequency_cm-1": 669, "symmetry": "B1 (∥ a)", "relative_intensity": 65, "raman_active": true, "kinetic_energy": "O 67%, Al 33%", "motion": "stretches Al–O antisymmetrically"}, {"frequency_cm-1": 681, "symmetry": "B2 (∥ b)", "relative_intensity": 45, "raman_active": true, "kinetic_energy": "O 75%, Al 25%", "motion": "stretches Al–O"}, {"frequency_cm-1": 692, "symmetry": "A1 (∥ c)", "relative_intensity": 0, "raman_active": true, "kinetic_energy": "O 59%, Al 40%", "motion": "stretches Al–O antisymmetrically"}, {"frequency_cm-1": 703, "symmetry": "A2", "relative_intensity": null, "raman_active": true, "kinetic_energy": "O 61%, Al 38%", "motion": "stretches Al–O antisymmetrically"}, {"frequency_cm-1": 724, "symmetry": "A1 (∥ c)", "relative_intensity": 60, "raman_active": true, "kinetic_energy": "O 57%, Al 43%", "motion": "stretches Al–O antisymmetrically"}, {"frequency_cm-1": 744, "symmetry": "B2 (∥ b)", "relative_intensity": 0, "raman_active": true, "kinetic_energy": "O 63%, Al 37%", "motion": "stretches Al–O antisymmetrically"}]}, "structure": {"cell": {"a": 8.952, "b": 11.218, "c": 5.43}, "sites": [["Gd", "4a", 0, 0.1042, 0], ["Gd", "8b", 0.1923, 0.3938, 0.0432], ["Al", "4a", 0, 0.3062, 0.5801], ["O", "4a", 0, 0.2862, 0.2572], ["O", "4a", 0, 0.454, 0.7], ["O", "8b", 0.1518, 0.2393, 0.7399], ["O", "8b", 0.16, 0.0143, 0.2737]], "relaxed_in": "r²SCAN", "starting_structure": "a calculated one from the Open Quantum Materials Database"}, "ground_state": {"method": "r²SCAN", "program": "dft", "energy_above_hull_meV_per_atom": 12, "magnetic_order": "ferrimagnetic", "kind_of_order_is_decided_in_this_method": false}, "notes_on_the_results": {"notes": ["The field's k-mesh was a little too coarse. So HSE06's response is corrected by half of the change that PBEsol shows from that mesh to a converged one, since HSE06's electronic permittivity changed by about that share in our tests. Uncorrected, the mean electronic permittivity is 3.63. In our tests HSE06's electronic permittivity was 5% below the measured one in MnO, and 7 to 25% below PBEsol+U's in four oxides.", "The second strongest line, at 389 cm⁻¹, is 88% as strong as the strongest, so a small error could make them change places.", "The Born charges, as means over directions and each element's atoms, are 3.86 for Gd, 2.57 for Al and −2.36 for O.", "The remaining notes are on the crystal's structure and ground state.", "The magnetic order is undecided, since the lowest states are too close to rank with confidence.", "The gap depends on the order: in r²SCAN and on the same k-points, another state, with opposed spins and no net moment, has a gap that is 0.08 eV wider."]}, "run_times": {"this_property": ["r²SCAN finite-difference Γ-point phonons with their ground state (20 atoms, 48 k-points, spin-polarised): 9.1 min on 16 vCPUs (AMD EPYC).", "r²SCAN single point with Berry-phase polarisation (20 atoms, 80 k-points, spin-polarised): 2.5 min on 4 vCPUs (AMD EPYC).", "r²SCAN single point with Berry-phase polarisation, 34 runs (20 atoms, 80 k-points, spin-polarised): 64 s to 2.2 min each on 16 vCPUs, summing to 55 min.", "HSE06 single point (20 atoms, 8 k-points, spin-polarised): 35 s on 16 vCPUs (AMD EPYC).", "HSE06 DFPT permittivity and Born charges with their ground state (20 atoms, 8 k-points, spin-polarised): 14 min on 16 vCPUs (AMD EPYC).", "PBEsol single point (20 atoms, 48 k-points, spin-polarised): 19 s on 4 vCPUs (AMD EPYC).", "PBEsol single point (20 atoms, 180 k-points, spin-polarised): 24 s on 16 vCPUs (AMD EPYC).", "PBEsol single point with band energies, 2 runs (20 atoms, 180 k-points, spin-polarised): 18 s (bands at 8 k-points) and 30 s (bands at 57 k-points) on 16 vCPUs (AMD EPYC).", "PBEsol DFPT permittivity and Born charges with their ground state (20 atoms, 8 k-points, spin-polarised): 2.7 min on 4 vCPUs (AMD EPYC).", "PBEsol DFPT permittivity and Born charges with their ground state (20 atoms, 48 k-points, 96-point k-mesh for the field's response in a reduced basis, spin-polarised): 3.7 min on 16 vCPUs (AMD EPYC).", "Together these used 23 vCPU-hours."]}}